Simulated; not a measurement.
{"formula": "HfN", "space_group": "Fm-3m", "property": "relaxed structure and ground state", "method": {"name": "RPBE", "program": "dft", "in_general": "The crystal is relaxed with density functional theory in a plane-wave PAW code, using RPBE, a GGA functional, with spin. DFT starts from a learned potential's guess (PET-MAD or PET-OMat) where that lies near the starting structure, and from the starting structure too where the guess goes far. A few collinear magnetic orders are tried wherever a moment survives, and the relaxation keeps the starting symmetry unless such an order lowers it. All this is at 0 K, for perfectly ordered crystals, without zero-point energy, spin–orbit coupling, a Hubbard U or long-range dispersion forces."}, "structure": {"cell": {"a": 4.574}, "sites": [["Hf", "4a", 0, 0, 0], ["N", "4b", 0.5, 0.5, 0.5]], "relaxed_in": "RPBE", "starting_structure": "a measured one from the Crystallography Open Database", "before_relaxation": {"space_group": "Fm-3m", "cell": {"a": 4.518}, "sites": [["Hf", "4a", 0, 0, 0], ["N", "4b", 0.5, 0.5, 0.5]]}}, "values": {"volume_Å3_per_atom": 11.96, "density_g_per_cm3": 13.36, "formation_energy_eV_per_atom": -1.464, "band_gap_eV": 0.0, "magnetic_order": "none"}, "measured": ["Measured at an unlisted temperature: a = 4.518 Å (Rudy, Metallurgical Transactions 1, 1249, 1970; COD 1539063). The relaxed volume is 3.8% larger."], "notes_on_the_results": {"notes": ["Relaxed HfN: space group Fm-3m, 2 atoms in the primitive cell, 11.96 Å³ per atom, 13.36 g/cm³", "Neighbours: Hf has 6 N at 2.29 Å and 12 Hf at 3.23 Å [HfN₆ octahedron]. N has 6 Hf at 2.29 Å.", "Formation energy: −1.464 eV per atom, from hcp Hf (space group P6_3/mmc) and N₂ molecules.", "Magnetism: no moments. No lower state came from starting with parallel spins.", "Band gap (RPBE): none, so it is a metal. The density of states at the Fermi level, averaged over about 0.1 eV, is 0.32 per eV per atom."]}, "run_times": {"this_calculation": ["RPBE single point, 4 runs (2 atoms): from 4 s (13×13×13 k-mesh, light settings) to 10 s (13×13×13 k-mesh, spin-polarised, light settings) on 4 vCPUs (Intel Xeon), summing to 24 s.", "RPBE relaxation, 2 runs (2 atoms): 17 s (16×16×16 k-mesh, 5 steps) and 22 s (21×21×21 k-mesh, 3 steps) on 4 vCPUs (Intel Xeon).", "RPBE single point with band energies (2 atoms, 12×12×12 k-mesh, bands at 256 k-points): 8 s on 4 vCPUs (Intel Xeon).", "Together these used 4.7 vCPU-minutes."]}}